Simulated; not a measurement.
{"formula": "CdCl2", "space_group": "R-3m", "property": "the band gap in the modified Becke–Johnson potential, a semilocal stand-in for a hybrid", "method": {"name": "the mBJ potential, starting from the crystal as relaxed in r²SCAN+rVV10", "program": "VASP 6.6.1", "run_in": "mBJ", "in_general": "Tran and Blaha's potential (2009) is made for gaps. It is self-consistent on the ground state's structure and magnetic order, without spin–orbit coupling. In our tests against measured gaps, it erred by 0.2 eV without bias for 29 common s–p semiconductors, where r²SCAN was 0.55 too low. mBJ averaged 0.7 too low for wide-gap insulators, 0.4 for empty d shells and 1.3 for copper(I). Open d shells can be far off. VASP gives the potential and its levels, and our own scripts find the band edges.", "caveats": ["The authors of mBJ fitted its two parameters to the measured band gaps of 23 solids, and this crystal may have been among them."]}, "values": {"band_gap_in_mBJ_in_eV": 5.62, "excess_of_the_least_direct_gap_over_the_band_gap_in_mBJ_in_eV": 0.2}, "structure": {"cell": {"a": 3.833, "c": 17.451}, "sites": [["Cd", "3a", 0, 0, 0], ["Cl", "6c", 0, 0, 0.2511]], "relaxed_in": "r²SCAN+rVV10", "starting_structure": "a measured one from the Crystallography Open Database"}, "notes_on_the_results": {"notes": ["Band gap in mBJ, by VASP, on the structure that r²SCAN+rVV10 gave: 5.62 eV, indirect, from the zone-boundary point k = (0, 0.5, 1) to Γ. The least direct gap is 5.82 eV, at Γ. Here k is in the reciprocal axes of the conventional cell.", "The potential's strength c, which follows from the cell's mean of |∇ρ|/ρ, is 1.36. Becke and Johnson's own potential has c = 1.", "Band gap in r²SCAN+rVV10 itself, by our DFT code in the ground state: 4.11 eV, indirect, from the zone-boundary point k = (0, 0.5, 1) to Γ."]}, "run_times": {"this_calculation": ["VASP, mBJ ground state and band-edge search (3 atoms, 196 k-points): 59 s on 16 vCPUs (AMD EPYC)."]}}